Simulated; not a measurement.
{"material": "GdB₆ on 4H-SiC(0001)", "family": "contacts to silicon carbide", "design": {"semiconductor": "4H-SiC", "face": "(0001)", "contact": "GdB6"}, "name": "GdB₆ on 4H-SiC(0001)", "semiconductor": "4H-SiC", "semiconductor_face": "(0001)", "contact": "GdB6", "contact_structure": "relaxed from COD 1009053", "contact_space_group": "Pm-3m", "spin": "none, so any magnetic order is left out", "terminating_element": null, "segregated_element": null, "method": "Periodic cells of alternating semiconductor and contact, each with two interfaces and its own orientation of the contact, which takes the strain. The learned potential PET-MAD chose each cell's endings and arrangement. Our DFT code then relaxed all but the semiconductor's middle in r²SCAN (PAW, 480 eV). A barrier joins r²SCAN's Fermi level to the bulk's HSE06 band edges through the electrostatic potential in that middle, with spin–orbit coupling in the valence edge. It is the named face's, and the interface energy is the mean of that face's and the opposite one's. The interface energy is against the bulk semiconductor and the strained contact, whose strain energy is the learned potential's, at the chemical potentials given, which are in the middle of any range that is left free, and against the pure element for any added atoms. That with no reservoir has each cell at the potentials that favour it least, of those that the two crystals allow. A relaxation has settled once its forces are under 0.12 eV/Å and the next step promises under 0.03 eV, or once they are under 0.35 eV/Å and two steps have gained under 0.03 eV.", "check_against_measurements": {"summary": "This method failed its comparison with measurements on such contacts. Against 8 published barriers of cleanly laid or reacted contacts on bare 6H-SiC, it was 0.39 eV off (root mean square), and 0.18 eV too high on average. Seven more, on oxygen-covered 3C-SiC, were 0.71 eV too low. Over all 15, the difference between two contacts was 0.51 eV off, which is worse than the 0.41 eV of predicting none, and had the right sign in only 12 of 23 pairs that differ by 0.2 eV or more. Most compounds, and interface energies, are unchecked. The calculated gaps are 0.11 to 0.14 eV under the measured ones in Hara's thesis (Kyoto University). So these values are this method's, and aren't known to be a real contact's.", "properties": {}}, "known_limit": "Where our DFT code holds a lanthanide's 4f shell in the core, it uses pslibrary's PAW files with an added f projector. That projector was set by agreement with VASP, so a repeat in VASP isn't wholly independent.", "notes": ["with one cell, the barrier is that of the arrangement found, and another search could give a different one", "on this polar face the barrier is rough, as the potential's slope in the semiconductor's middle is followed in a straight line to the face", "the 4f electrons of Gd are held in the core, as for a trivalent atom", "every interface is clean and at 0 K; the search lets the outer 3 to 4 Å of each crystal mix, which for a reactive metal can take up most or all of the contact, as that may be only 11 Å thick", "the search is short and can miss the lowest arrangement, and the barriers have no image lowering or band bending", "the k-mesh is shifted to leave out the zone's centre, so states at a band's very edge aren't sampled; a negative barrier means that the Fermi level lies in the band, and its size is rough", "VASP supplied the band edges' small steps from the k-mesh to the true extrema, and the spin–orbit shift", "the learned potential was given Y in place of Gd", "the search could add or remove outer atoms, so the element that meets the contact needn't be the one that usually ends this face"], "electron_barrier_eV": 0.37, "hole_barrier_eV": 2.77, "hse06_band_gap_eV": 3.14, "interface_energy_J_per_m2": 2.16, "interface_energy_with_no_reservoir_J_per_m2": 2.23, "values_are": "means over the cells", "cells_without_a_result": 0, "barrier_standard_error_eV": 0.27, "barrier_standard_error_is": "from the 0.27 eV by which such a contact's cells usually scatter", "chemical_potentials_against_the_elements_eV": {"Si": -0.36, "C": -0.36, "Gd": -1.75, "B": -0.29}, "cells": [{"contact_face": "(111)", "contact_strains_percent": [6.2, 6.2], "area_angstrom2": 32.8, "formula": "C36B37Gd6Si36", "electron_barrier_eV": 0.37, "hole_barrier_eV": 2.77, "interface_energy_J_per_m2": 2.16, "rough_electron_barrier_at_the_opposite_face_eV": 2.97, "k_mesh": [6, 6, 1], "largest_force_eV_per_angstrom": 0.16, "relaxation_settled": true, "thickest_mixed_layer_angstrom": 0.0, "contact_atoms": 43, "contact_atoms_over_3.6_angstrom_from_the_semiconductors": 28, "structure_from_the_learned_potential": {"lattice_angstrom": [[6.152, 0.0, 0.0], [-3.076, 5.327, 0.0], [-3.031, 0.227, 36.739]], "species": ["B", "B", "B", "B", "B", "B", "Gd", "B", "B", "B", "Gd", "B", "B", "B", "C", "C", "C", "C", "Si", "Si", "Si", "Si", "C", "C", "C", "C", "Si", "Si", "Si", "Si", "C", "C", "C", "C", "Si", "Si", "Si", "Si", "C", "C", "C", "C", "Si", "Si", "Si", "Si", "C", "C", "C", "C", "Si", "Si", "Si", "Si", "C", "C", "C", "C", "Si", "Si", "Si", "Si", "C", "C", "C", "C", "Si", "Si", "Si", "Si", "C", "C", "C", "C", "Si", "Si", "Si", "Si", "C", "C", "C", "C", "Si", "Si", "Si", "Si", "B", "B", "B", "B", "Gd", "B", "B", "B", "B", "B", "B", "Gd", "B", "B", "B", "B", "B", "B", "Gd", "B", "B", "B", "B", "B", "B", "Gd", "B", "B", "B"], "cartesian_positions_angstrom": [[2.418, 3.173, -15.304], [1.51, 1.613, -15.302], [0.623, 3.169, -15.289], [3.702, 3.909, -14.464], [1.526, 0.147, -14.45], [-0.636, 3.908, -14.432], [4.648, 0.886, -14.246], [-0.641, 4.96, -13.029], [-2.446, 4.95, -13.033], [-1.552, 3.391, -13.031], [1.557, 2.653, -12.672], [3.6, 0.308, -11.921], [5.618, 0.304, -11.921], [4.604, 2.042, -11.922], [6.095, 0.03, -10.406], [3.127, 0.03, -10.403], [4.611, 2.598, -10.406], [1.535, 2.662, -10.342], [-1.54, 4.436, -9.911], [1.535, 4.422, -9.75], [0.011, 1.782, -9.75], [3.06, 1.782, -9.749], [-1.539, 4.438, -7.949], [1.536, 4.441, -7.849], [-0.004, 1.772, -7.849], [3.077, 1.772, -7.848], [3.083, 3.555, -7.262], [1.537, 0.876, -7.261], [-0.009, 3.554, -7.262], [4.613, 0.886, -7.236], [-0.004, 3.554, -5.351], [1.538, 0.882, -5.35], [3.08, 3.554, -5.351], [4.614, 0.887, -5.335], [1.538, 4.438, -4.734], [3.076, 1.776, -4.734], [-1.538, 4.439, -4.729], [0.0, 1.775, -4.734], [1.538, 4.44, -2.836], [3.076, 1.776, -2.836], [-1.538, 4.44, -2.836], [0.0, 1.776, -2.836], [0.0, 0.0, -2.205], [-1.538, 2.664, -2.205], [3.076, 0.0, -2.205], [1.538, 2.664, -2.205], [0.0, 0.0, -0.312], [-1.538, 2.664, -0.312], [3.076, 0.0, -0.312], [1.538, 2.664, -0.312], [1.538, 4.44, 0.312], [3.076, 1.776, 0.312], [-1.538, 4.44, 0.312], [0.0, 1.776, 0.312], [1.538, 4.44, 2.199], [3.076, 1.776, 2.199], [-1.538, 4.44, 2.199], [0.0, 1.776, 2.199], [0.0, 3.552, 2.83], [1.538, 0.888, 2.83], [3.076, 3.552, 2.83], [4.614, 0.888, 2.83], [-0.001, 3.552, 4.728], [1.538, 0.892, 4.742], [3.078, 3.553, 4.728], [4.614, 0.889, 4.732], [1.538, 4.437, 5.336], [3.083, 1.781, 5.35], [-1.538, 4.437, 5.346], [-0.006, 1.781, 5.351], [1.538, 4.432, 7.229], [-1.538, 4.438, 7.245], [3.09, 1.787, 7.258], [-0.012, 1.785, 7.26], [1.54, 2.656, 7.844], [-0.0, 5.328, 7.84], [3.077, 5.326, 7.844], [-1.536, 2.685, 7.924], [-0.0, 5.323, 9.721], [1.539, 2.614, 9.736], [3.07, 5.319, 9.729], [-1.536, 2.717, 9.916], [1.528, 4.445, 10.266], [-0.03, 1.729, 10.405], [3.11, 1.729, 10.407], [-1.535, 4.556, 10.52], [1.531, 2.804, 11.44], [2.491, 1.676, 12.405], [0.601, 1.658, 12.405], [1.559, 0.078, 12.431], [2.028, 4.901, 13.166], [3.741, 2.395, 13.412], [-0.626, 2.38, 13.409], [-1.504, 3.967, 13.412], [-0.589, 3.432, 14.789], [4.649, 1.878, 14.844], [3.758, 3.435, 14.862], [1.979, 1.007, 15.072], [0.682, 4.161, 15.617], [4.64, 0.41, 15.684], [2.474, 4.16, 15.686], [2.432, 5.194, 17.07], [1.55, 3.638, 17.061], [0.642, 5.184, 17.068], [-1.097, 2.945, 17.431], [0.643, 0.601, 17.836], [1.544, 2.14, 17.84], [2.423, 0.591, 17.851], [2.425, 1.627, 19.256], [1.545, 0.081, 19.261], [0.652, 1.625, 19.264], [1.957, 4.739, 19.715], [3.724, 2.369, 20.025], [-1.524, 3.913, 20.038], [-0.637, 2.361, 20.045]]}, "structure_relaxed_in_r2scan": {"lattice_angstrom": [[6.152, 0.0, 0.0], [-3.076, 5.327, 0.0], [-3.108, 0.377, 36.969]], "species": ["B", "B", "B", "B", "B", "B", "Gd", "B", "B", "B", "Gd", "B", "B", "B", "C", "C", "C", "C", "Si", "Si", "Si", "Si", "C", "C", "C", "C", "Si", "Si", "Si", "Si", "C", "C", "C", "C", "Si", "Si", "Si", "Si", "C", "C", "C", "C", "Si", "Si", "Si", "Si", "C", "C", "C", "C", "Si", "Si", "Si", "Si", "C", "C", "C", "C", "Si", "Si", "Si", "Si", "C", "C", "C", "C", "Si", "Si", "Si", "Si", "C", "C", "C", "C", "Si", "Si", "Si", "Si", "C", "C", "C", "C", "Si", "Si", "Si", "Si", "B", "B", "B", "B", "Gd", "B", "B", "B", "B", "B", "B", "Gd", "B", "B", "B", "B", "B", "B", "Gd", "B", "B", "B", "B", "B", "B", "Gd", "B", "B", "B"], "cartesian_positions_angstrom": [[2.457, 3.164, -15.355], [1.559, 1.611, -15.369], [0.664, 3.165, -15.352], [3.73, 3.901, -14.49], [1.554, 0.14, -14.502], [-0.61, 3.898, -14.487], [4.64, 0.874, -14.181], [-0.615, 4.949, -13.074], [-2.425, 4.951, -13.07], [-1.516, 3.384, -13.066], [1.594, 2.613, -12.674], [3.6, 0.33, -11.944], [5.649, 0.293, -11.941], [4.593, 2.042, -11.94], [6.107, 0.027, -10.42], [3.128, 0.034, -10.42], [4.611, 2.603, -10.418], [1.536, 2.665, -10.327], [-1.532, 4.438, -9.908], [1.538, 4.425, -9.744], [0.012, 1.784, -9.742], [3.062, 1.784, -9.736], [-1.539, 4.438, -7.947], [1.538, 4.445, -7.854], [-0.005, 1.772, -7.852], [3.078, 1.774, -7.848], [3.08, 3.555, -7.255], [1.537, 0.88, -7.256], [-0.006, 3.555, -7.258], [4.612, 0.888, -7.233], [-0.007, 3.554, -5.346], [1.536, 0.88, -5.345], [3.081, 3.555, -5.344], [4.613, 0.888, -5.334], [1.536, 4.44, -4.737], [3.075, 1.775, -4.737], [-1.538, 4.439, -4.729], [-0.002, 1.775, -4.737], [1.538, 4.44, -2.836], [3.076, 1.776, -2.836], [-1.538, 4.44, -2.836], [0.0, 1.776, -2.836], [0.0, 0.0, -2.205], [-1.538, 2.664, -2.205], [3.076, 0.0, -2.205], [1.538, 2.664, -2.205], [0.0, 0.0, -0.312], [-1.538, 2.664, -0.312], [3.076, 0.0, -0.312], [1.538, 2.664, -0.312], [1.538, 4.44, 0.312], [3.076, 1.776, 0.312], [-1.538, 4.44, 0.312], [0.0, 1.776, 0.312], [1.538, 4.44, 2.199], [3.076, 1.776, 2.199], [-1.538, 4.44, 2.199], [0.0, 1.776, 2.199], [0.0, 3.552, 2.83], [1.538, 0.888, 2.83], [3.076, 3.552, 2.83], [4.614, 0.888, 2.83], [-0.004, 3.553, 4.729], [1.535, 0.891, 4.746], [3.074, 3.554, 4.733], [4.613, 0.89, 4.738], [1.533, 4.437, 5.338], [3.079, 1.782, 5.351], [-1.539, 4.437, 5.346], [-0.008, 1.784, 5.35], [1.538, 4.433, 7.233], [-1.545, 4.446, 7.246], [3.086, 1.79, 7.261], [-0.022, 1.785, 7.258], [1.53, 2.652, 7.84], [-0.001, 5.33, 7.843], [3.069, 5.331, 7.854], [-1.542, 2.692, 7.929], [0.01, 5.324, 9.725], [1.53, 2.596, 9.733], [3.064, 5.321, 9.733], [-1.545, 2.721, 9.915], [1.536, 4.431, 10.278], [-0.044, 1.723, 10.451], [3.103, 1.726, 10.447], [-1.538, 4.57, 10.517], [1.535, 2.846, 11.501], [2.505, 1.703, 12.448], [0.561, 1.705, 12.444], [1.535, 0.112, 12.421], [1.51, 5.088, 13.273], [3.707, 2.473, 13.469], [-0.644, 2.478, 13.472], [-1.542, 4.047, 13.434], [-0.645, 3.56, 14.886], [4.609, 2.002, 14.928], [3.699, 3.563, 14.866], [1.472, 0.991, 15.16], [0.625, 4.315, 15.729], [4.606, 0.545, 15.786], [2.438, 4.31, 15.728], [2.437, 5.301, 17.19], [1.534, 3.758, 17.14], [0.636, 5.301, 17.183], [-1.731, 3.04, 17.562], [0.641, 0.727, 17.978], [1.534, 2.277, 17.941], [2.431, 0.726, 17.975], [2.423, 1.785, 19.389], [1.534, 0.238, 19.41], [0.642, 1.779, 19.383], [1.394, 4.722, 19.834], [3.709, 2.525, 20.196], [-1.544, 4.077, 20.207], [-0.65, 2.519, 20.187]]}}], "notes_on_the_results": {"notes": ["the search could add or remove atoms at the chemical potentials given, as if from a reservoir, and the interface energy includes what that gained; had the two crystals been their only source, with pure elements left over, the same cells would give 2.23 J/m², or less if those elements reacted in turn"]}, "run_times": ["structure search with the learned potential PET-MAD (115 atoms): 610 s on 16 vCPUs (AMD EPYC).", "r²SCAN relaxation in our DFT code (115 atoms): 412 s on 16 vCPUs (AMD EPYC).", "r²SCAN single point in our DFT code (115 atoms): 155 s on 16 vCPUs (AMD EPYC)."]}